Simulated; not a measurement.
{"formula": "Rb3CuF5", "space_group": "P4/mbm", "property": "band gap", "method": {"name": "HSE06, without phonons or spin–orbit coupling", "program": "dft", "known_error": "In our tests on 44 magnetic insulators of 3d metals, HSE06 missed the measured gap, mostly an edge of absorption, by 0.7 eV on average, and was usually too wide."}, "notes": ["The least direct gap is taken within one spin.", "Excitations within a partly filled d shell can absorb light far below this gap.", "The remaining notes are on the crystal's structure and ground state.", "r²SCAN can choose the wrong magnetic order, or give one to a crystal that really has none."], "caution": "The crystal's structure or ground state is in some doubt; see the notes after the results.", "values": {"band_gap_eV": 5.23, "gap_type": "between opposite spins", "valence_top_at": "Z", "conduction_bottom_at": "R", "least_direct_gap_eV": 5.25, "least_direct_gap_at": "Z", "sizes_of_the_largest_moments_within_atomic_spheres_μB": {"Cu": 0.78}}, "structure": {"cell": {"a": 7.337, "c": 6.366}, "sites": [["Rb", "2a", 0, 0, 0], ["Rb", "4h", 0.1739, 0.6739, 0.5], ["Cu", "2d", 0, 0.5, 0], ["F", "2b", 0, 0, 0.5], ["F", "8k", 0.3709, 0.8709, 0.2039]], "relaxed_in": "r²SCAN", "starting_structure": "a calculated one from the Alexandria database"}, "ground_state": {"method": "r²SCAN", "program": "dft", "energy_above_hull_meV_per_atom": 39, "band_gap_eV": 2.43, "magnetic_order": "ferromagnetic", "kind_of_order_is_decided_in_this_method": false}, "notes_on_the_results": {"notes": ["The valence top is in the majority spin, and the conduction bottom in the other.", "The remaining notes are on the crystal's structure and ground state.", "The magnetic order is undecided, since the lowest states are too close to rank with confidence."]}, "run_times": {"this_property": ["HSE06 single point with band energies (18 atoms, 36 k-points, bands at 4 k-points, spin-polarised): 64 s on 16 vCPUs (Intel Xeon)."]}}